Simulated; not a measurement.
{"formula": "C14H12O4", "space_group": "P-1", "property": "Bader charges", "method": {"name": "r²SCAN+rVV10, with Bader's analysis of the density", "program": "our DFT code", "known_error": "In our tests on over 100 crystals, our DFT code's and VASP's mean charges of an element differed by 0.01 e in the median, and by about 0.3 e at most, in perchlorates, where our DFT code's match a calculation with all the electrons."}, "notes": ["Sites are numbered by element in the order of the structure's list, and are given only where an element's atoms differ by 0.05 e or more.", "A Bader charge is not an oxidation state: in a salt it's usually smaller, and in an alloy it also counts how the atoms share the space.", "Our own script averages the atoms' charges, and gives any maximum of the density on a bond between two like atoms of a non-metal or metalloid to those atoms.", "The remaining notes are on the crystal's structure and ground state.", "In a crystal of molecules, the gap in r²SCAN+rVV10 was typically 35 to 45% narrower than by G₀W₀ in our tests."], "values": {"mean_charges_e": {"C": 0.17, "H": 0.21, "O": -1.22}, "charges_of_unlike_sites_e": {"C1": -0.02, "C2": -0.04, "C3": 0.47, "C4": -0.01, "C5": 0.52, "C6": 0.97, "C7": -0.01, "C8": -0.02, "C9": -0.02, "C10": -0.01, "C11": -0.03, "C12": -0.04, "C13": -0.04, "C14": 0.6, "H1": 0.03, "H2": 0.66, "H3": 0.65, "H4": 0.1, "H5": 0.07, "H6": 0.09, "H7": 0.65, "H8": 0.07, "H9": 0.09, "H10": 0.06, "H11": 0.07, "H12": 0.04}, "mean_basin_volumes_Å3": {"C": 10.0, "H": 4.9, "O": 16.2}}, "structure": {"cell": {"a": 5.654, "b": 9.14, "c": 10.836, "alpha": 97.67, "beta": 94.01, "gamma": 102.13}, "sites": [["C", "2i", 0.0344, 0.1486, 0.2817], ["C", "2i", 0.0684, 0.9625, 0.8188], ["C", "2i", 0.1023, 0.8218, 0.6198], ["C", "2i", 0.2222, 0.4782, 0.1384], ["C", "2i", 0.2802, 0.5702, 0.2525], ["C", "2i", 0.29, 0.2817, 0.9754], ["C", "2i", 0.3074, 0.0458, 0.8234], ["C", "2i", 0.3379, 0.9056, 0.6204], ["C", "2i", 0.3658, 0.3767, 0.0976], ["C", "2i", 0.3732, 0.5402, 0.7086], ["C", "2i", 0.424, 0.1584, 0.9363], ["C", "2i", 0.4381, 0.0164, 0.7221], ["C", "2i", 0.431, 0.6315, 0.8243], ["C", "2i", 0.485, 0.5617, 0.3309], ["H", "2i", 0.0406, 0.0149, 0.1052], ["H", "2i", 0.0305, 0.6831, 0.2285], ["H", "2i", 0.0936, 0.7038, 0.4537], ["H", "2i", 0.0624, 0.4838, 0.0801], ["H", "2i", 0.2193, 0.2132, 0.2842], ["H", "2i", 0.2188, 0.5481, 0.6468], ["H", "2i", 0.3051, 0.34, 0.5208], ["H", "2i", 0.3172, 0.7097, 0.8516], ["H", "2i", 0.4435, 0.8814, 0.5435], ["H", "2i", 0.3897, 0.7871, 0.0777], ["H", "2i", 0.3772, 0.9197, 0.2777], ["H", "2i", 0.444, 0.1016, 0.0182], ["O", "2i", 0.0017, 0.2945, 0.4739], ["O", "2i", 0.1167, 0.2994, 0.908], ["O", "2i", 0.1497, 0.6722, 0.2956], ["O", "2i", 0.4717, 0.3471, 0.5588]], "relaxed_in": "r²SCAN+rVV10", "starting_structure": "a measured one from the Crystallography Open Database"}, "ground_state": {"method": "r²SCAN+rVV10", "program": "our DFT code", "energy_above_hull_meV_per_atom": 194, "magnetic_order": "none"}, "notes_on_the_results": {"notes": ["The basins leave out 2% of the cell, where the density is under 0.001 electrons per bohr³.", "The remaining notes are on the crystal's structure and ground state.", "Its volume ends 6% smaller than in the measured structure from which it began. The calculation leaves out thermal and zero-point expansion."]}, "run_times": {"this_property": ["Our DFT code, r²SCAN+rVV10 single point with Bader charges (60 atoms, 84 k-points): 37 s on 16 vCPUs (AMD EPYC)."]}}